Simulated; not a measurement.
{"formula": "Na2CeS3", "space_group": "C2/m", "property": "effective masses", "method": {"name": "r²SCAN without spin–orbit coupling or phonons, as the bare bands' conductivity masses, averaged over each edge's carriers at 300 K", "program": "The DFT code and BoltzTraP2 26.3.1"}, "notes": ["A carrier's mass is the harmonic mean over directions.", "The distance to the next band is the least at one k-point, among the states within 0.1 eV of the edge.", "A density-of-states mass gives the effective density of states at 300 K, and can lie under the conductivity mass where a band isn't parabolic.", "Values are capped at 50 mₑ. A heavier mass is only rough, and the interpolation's noise can make it far too light.", "Coordinates of k are in the reciprocal axes of the conventional cell.", "The remaining notes are on the crystal's structure and ground state.", "r²SCAN leaves the 4f electron of trivalent Ce at the Fermi level, which can make an insulator a metal. A partly filled 4f shell has several states in r²SCAN, and a calculation can end in one that is up to 0.1 eV per atom above the lowest.", "The gap in r²SCAN is typically 20 to 30% too narrow, by our tests."], "caution": "Some of these results are doubtful; see the notes after them.", "values": {"electron_mass_mₑ": "over 50", "electron_masses_by_direction_mₑ": {"along b": "over 50", "along a": "over 50", "normal to the ab plane": "over 50"}, "electron_density_of_states_mass_mₑ": 27, "effective_density_of_conduction_states_at_300_K_per_cm3": 3.5e+21, "conduction_bottom_at": "zone-boundary point k = (0, 0, 0.5)", "distance_to_the_next_conduction_band_eV": 0.0, "hole_mass_mₑ": 4.3, "hole_masses_by_direction_mₑ": {"at 11° from the normal to the bc plane": 3.6, "along b": 3.6, "at 11° from c": 6.7}, "hole_density_of_states_mass_mₑ": 12, "effective_density_of_valence_states_at_300_K_per_cm3": 1e+21, "valence_top_at": "near k = (0.3, 0.41, −0.24)", "distance_to_the_next_valence_band_eV": 0.0}, "structure": {"cell": {"a": 7.043, "b": 12.189, "c": 6.96, "beta": 109.84}, "sites": [["Na", "2a", 0, 0, 0], ["Na", "2d", 0, 0.5, 0.5], ["Na", "4g", 0, 0.3399, 0], ["Ce", "4h", 0, 0.1673, 0.5], ["S", "4i", 0.2239, 0, 0.7322], ["S", "8j", 0.2454, 0.1772, 0.2699]], "relaxed_in": "r²SCAN", "starting_structure": "a calculated one, made by putting other elements into a structure from the Materials Project or the Crystallography Open Database and relaxing it with the learned potential PET-OMat"}, "ground_state": {"method": "r²SCAN", "program": "dft", "energy_above_hull_meV_per_atom": 0, "magnetic_order": "none"}, "notes_on_the_results": {"notes": ["Electrons, whose edge lies at the zone-boundary point k = (0, 0, 0.5): 58 mₑ along b, 59 along a and 1200 normal to the ab plane, with a harmonic mean of 86. Their density-of-states mass, with all bands and valleys, is 26.7 mₑ. At the edge's own wavevector, the next band lies 0.08 eV higher. Among the states within 0.1 eV of the edge, that vertical distance falls to zero.", "HSE06 puts the conduction bottom at Γ, so the electrons' masses may differ from these.", "HSE06 puts the valence top near k = (0.23, 0.39, −0.18), so the holes' masses may differ from these.", "The conduction band may be cerium's 4f, which r²SCAN misplaces.", "The remaining notes are on the crystal's structure and ground state.", "Its Ce comes out tetravalent, with no moment, which is doubtful in a compound without N, O, F or Cl: in our tests Ce was trivalent in all 30 such compounds that had a gap and a measured structure, though most of their formulas ask for that. So the real crystal, if it exists, may have moments on Ce, and then a narrower gap or none, whatever the method's usual error."], "on_the_method": {"known_error": "We have no test on bands as narrow as its electrons' and holes', whose masses depend strongly on the functional, and whose real carriers often hop as small polarons."}}, "run_times": {"this_property": ["r²SCAN single point with band energies, 5 runs (12 atoms, 36 k-points): from 6 s (bands at 64 k-points) to 27 s (bands at 320 k-points) on 16 vCPUs, summing to 86 s.", "r²SCAN single point with band energies (12 atoms, 36 k-points, bands at 1 k-point): 10 s on 4 vCPUs (Intel Xeon).", "BoltzTraP2, band interpolation and Boltzmann transport (12 atoms, 18 bands, 577 irreducible k-points): 10 s on 4 vCPUs (AMD EPYC).", "Together these used 24 vCPU-minutes."]}}